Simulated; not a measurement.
{"formula": "LiPbSeI", "space_group": "R3m", "property": "spin–orbit splittings at the band edges", "method": {"name": "r²SCAN with spin–orbit coupling", "program": "dft", "known_error": "In our tests on 11 semiconductors with no atom heavier than tellurium, r²SCAN's split-off energies were typically 5% under the measured ones (in Carrier and Wei, arXiv:cond-mat/0403409), while its gaps are usually too narrow, and its spin splittings have had only one test against measurement (Sakano et al., arXiv:1205.3005)."}, "notes": ["The bands, and so the gap, were made self-consistent with spin–orbit coupling, with no atom moved.", "Coordinates of k are in the reciprocal axes of the conventional cell.", "The remaining notes are on the crystal's structure and ground state.", "Without spin–orbit coupling, the gap in r²SCAN+rVV10 of a compound of Pb, Bi or Po can be far wider than the real one, as it is in PbTe and Bi₂Te₃.", "With spin–orbit coupling a gap in r²SCAN+rVV10 is usually too narrow, so it needn't be nearer the real one than the gap without."], "structure": {"cell": {"a": 4.246, "c": 21.739}, "sites": [["Li", "3a", 0, 0, 0], ["Pb", "3a", 0, 0, 0.4766], ["Se", "3a", 0, 0, 0.7366], ["I", "3a", 0, 0, 0.2558]], "relaxed_in": "r²SCAN+rVV10", "starting_structure": "a calculated one from the Alexandria database"}, "values": {"r²SCAN_gap_without_the_coupling_eV": 1.91, "r²SCAN_gap_with_the_coupling_eV": 1.55, "valence_top_at": "near k = (0.04, 0.03, 1.49)", "conduction_bottom_at": "near k = (0.04, 0, 1.48)", "valence_spin_splitting_meV": 89, "conduction_spin_splitting_meV": 220, "conduction_spin_splitting_coefficient_α_eV_Å": 1.7}, "ground_state": {"method": "r²SCAN+rVV10", "program": "dft", "energy_above_hull_meV_per_atom": 44, "magnetic_order": "none"}, "notes_on_the_results": {"notes": ["Without the coupling, neither edge is a threefold level that lies clear of the other bands, so no split-off energy is given.", "Spins at the valence edge: the band's two branches lie 89 meV apart. The edge lies 0.104 Å⁻¹ from the zone-boundary point k = (0, 0, 1.5), where time reversal makes them meet, and 54 meV higher than the band there. The mean of the two branches is higher at the edge too, and without the coupling the edge already lies 0.09 Å⁻¹ from that point. So it has been moved by something besides the splitting, and no linear coefficient describes it. Close to that point the band's branches part by 2αk, with α of 0.63 eV Å across [0 0 1] and next to nothing along it, which doesn't count as the edge's.", "Spins at the conduction edge: the band's two branches lie 218 meV apart. The edge lies 0.072 Å⁻¹ from the zone-boundary point k = (0, 0, 1.5), where time reversal makes them meet, and 62 meV lower than the band there. Near that point they part by 2αk, with a linear coefficient α of 1.66 eV Å across [0 0 1] and next to nothing along it. The spins circle round the point at right angles to k, in Rashba's pattern. Their component along any one axis makes up at most 50% of their squared length, with each direction of k weighted by its splitting squared. Rashba's pattern makes up 100% of the spins' squared length, with the same weights."]}, "run_times": {"this_property": ["r²SCAN single point, 2 runs (4 atoms): 8 s (108 k-points) and 8 s (392 k-points) on 4 vCPUs (Intel Xeon).", "r²SCAN single point with band energies, 3 runs (4 atoms, 108 k-points): from 6 s (bands at 27 k-points) to 8 s (bands at 26 k-points) on 4 vCPUs (Intel Xeon), summing to 22 s.", "r²SCAN+SOC single point with band energies (4 atoms, 108 k-points, with a search for the band edges over many further k-points): 11 s on 16 vCPUs (Intel Xeon).", "Together these used 5.5 vCPU-minutes."]}}